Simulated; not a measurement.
{"formula": "TbO(OH)", "space_group": "P2_1/m", "property": "large polarons", "method": {"name": "r²SCAN, by Fröhlich's model and Feynman's solution of it, from the band masses, the Born charges and the vibrations at Γ", "program": "our DFT code", "known_error": "In our tests on six simple semiconductors and halides, the electrons' coupling lay within 20% of the value that follows from measurements in five (listed by Devreese, arXiv:cond-mat/0004497) and was half of it in CuCl (whose measured phonon we took from memory), and holes, edges of d or f bands and compounds of Pb, Bi or Po weren't tested; none of those tests used our PAW files with 4f in the core."}, "notes": ["With 4f held in the core, the band edges are those of the other electrons, and the real crystal may have a 4f level between them.", "Masses are in electron masses, at the polar phonons' energy from each band edge, and α is the Fröhlich coupling. The model leaves out short-range forces, which can trap a carrier whatever its α.", "Here k is in the reciprocal vectors of the cell that is given.", "The remaining notes are on the crystal's structure and ground state.", "Tb is calculated as trivalent, with its 4f electrons held in the core, so their moment and levels are left out. Its PAW file is pslibrary's, regenerated with an added f projector that was set by agreement with VASP.", "Tb's filled 4f level can really lie above the anions' bands, and narrow the gap greatly.", "The gap in r²SCAN is usually too narrow, unless a real 4f level lies inside it."], "caution": "Some of these results are doubtful; see the notes after them.", "structure": {"cell": {"a": 4.314, "b": 3.661, "c": 6.001, "beta": 108.97}, "sites": [["Tb", "2e", 0.1668, 0.25, 0.3104], ["O", "2e", 0.7345, 0.25, 0.4508], ["O", "2e", 0.7489, 0.25, 0.9382], ["H", "2e", 0.5196, 0.25, 0.9221]], "relaxed_in": "r²SCAN", "starting_structure": "a calculated one from the Materials Project"}, "values": {"electron_frohlich_coupling": 2.61, "electron_polaron_binding_meV": 152, "electron_polaron_mass_m_e": 0.79, "hole_frohlich_coupling": 5.24, "hole_polaron_binding_meV": 320, "hole_polaron_mass_m_e": null, "mean_longitudinal_polar_phonon_meV": 56}, "ground_state": {"method": "r²SCAN", "program": "our DFT code", "energy_above_hull_meV_per_atom": 0, "magnetic_order_without_4f_moments": "none"}, "notes_on_the_results": {"notes": ["ε∞ is 3.53 and ε₀ is too large to be sure of, and 1/ε∞ − 1/ε₀, as a mean over directions, is 0.239. The longitudinal polar modes that screen most lie between 22 and 85 meV. One mean stands for them only roughly.", "Electrons, at Γ: the conductivity mass is 0.46, and α uses ⟨√m⟩² = 0.47. Summed over the polar modes, α is 2.61, and with a mean phonon of 56 meV the length √(ħ/2mω) is 12.1 Å. The polaron is bound by 152 meV, and its mass is 0.79.", "Holes, at the zone-boundary point k = (0, 0, 0.5): the conductivity mass is 1.6, and α uses ⟨√m⟩² = 1.9. Summed over the polar modes, α is 5.24, and with a mean phonon of 56 meV the length √(ħ/2mω) is 6.0 Å. The polaron is bound by 320 meV, and its mass is 12. With the band's anisotropy, the coupling is taken to add to the polaron's mass as α = 6.17 would in a round band. By direction and band, the masses run from about 0.97 to 7.6 or more, so one mass stands for them only roughly. The polaron's mass counts as no value, since at so strong a coupling it rises steeply with any error in α, and the carrier may trap itself."]}, "run_times": {"this_property": ["Our DFT code, r²SCAN DFPT Γ-point phonons, permittivity and Born charges with their ground state (8 atoms, 96 k-points, 128-point k-mesh for the field's response in a reduced basis, 384-point k-mesh for the sum of the electric susceptibility): 78 s on 16 vCPUs (AMD EPYC).", "Our DFT code, r²SCAN single point with band energies, 2 runs (8 atoms, 96 k-points, bands at 105 k-points): 8 s each on 4 vCPUs (AMD EPYC).", "Together these used 22 vCPU-minutes."]}}